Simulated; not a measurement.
{"formula": "CaSO4", "space_group": "P6_422", "property": "large polarons", "method": {"name": "r²SCAN, by Fröhlich's model and Feynman's solution of it, from the band masses, the Born charges and the vibrations at Γ", "program": "dft", "known_error": "In our tests on six simple semiconductors and halides, the electrons' coupling lay within 20% of the value that follows from measurements in five (listed by Devreese, arXiv:cond-mat/0004497) and was half of it in CuCl (whose measured phonon we took from memory), and holes, edges of d or f bands and compounds of Pb, Bi or Po weren't tested."}, "notes": ["Masses are in electron masses, at the polar phonons' energy from each band edge, and α is the Fröhlich coupling. The model leaves out short-range forces, which can trap a carrier whatever its α.", "The remaining notes are on the crystal's structure and ground state.", "A real form can lie above another if it is made at high pressure or temperature. DFT can also misrank two forms, as r²SCAN puts rutile above anatase, and hcp Co above bcc.", "The gap in r²SCAN is typically 20 to 30% too narrow, by our tests."], "structure": {"cell": {"a": 6.987, "c": 6.28}, "sites": [["Ca", "3c", 0.5, 0, 0], ["S", "3d", 0.5, 0, 0.5], ["O", "12k", 0.1363, 0.4472, 0.6917]], "relaxed_in": "r²SCAN", "starting_structure": "a measured one from the Crystallography Open Database"}, "values": {"electron_frohlich_coupling": 3.31, "electron_polaron_binding_meV": 202, "electron_polaron_mass_m_e": 1.3, "hole_frohlich_coupling": 8.14, "hole_polaron_binding_meV": null, "hole_polaron_mass_m_e": null, "mean_longitudinal_polar_phonon_meV": 58}, "ground_state": {"method": "r²SCAN", "program": "dft", "energy_above_hull_meV_per_atom": 13, "magnetic_order": "none"}, "notes_on_the_results": {"notes": ["ε∞ is 2.34 and ε₀ is 5.95, and 1/ε∞ − 1/ε₀, as a mean over directions, is 0.257. The longitudinal polar modes that screen most lie between 41 and 151 meV. One mean stands for them only roughly.", "Electrons, at Γ: the conductivity mass is 0.65, and α uses ⟨√m⟩² = 0.65. Summed over the polar modes, α is 3.31, and with a mean phonon of 58 meV the length √(ħ/2mω) is 10.0 Å. The polaron is bound by 202 meV, and its mass is 1.3.", "Holes, at Γ: the conductivity mass is 3.9, and α uses ⟨√m⟩² = 3.9. Summed over the polar modes, α is 8.14, and with a mean phonon of 58 meV the length √(ħ/2mω) is 4.1 Å. The polaron is bound by 580 meV, and its mass is 160. The polaron's binding and mass count as no value, since so strongly coupled a carrier may well trap itself and hop, which a large polaron's model doesn't describe. Another valley at H, 0.15 eV further from the gap, is left out.", "The remaining notes are on the crystal's structure and ground state.", "The crystal's relaxation began in space group C222 with 18 atoms in the primitive cell, and ended within 0.03 Å of the higher symmetry of space group P6_422.", "The crystal lies 13 meV per atom above another structure of this formula, a measured one (COD 9017811) in space group Cmcm."]}, "run_times": {"this_property": ["r²SCAN DFPT Γ-point phonons, permittivity and Born charges with their ground state (18 atoms, 4×4×4 k-mesh, further k-points of its own for the field's response): 41 s on 16 vCPUs (AMD EPYC).", "r²SCAN single point with band energies, 4 runs (18 atoms, 4×4×4 k-mesh): from 15 s (bands at 9 k-points) to 31 s (bands at 42 k-points) on 4 vCPUs (AMD EPYC), summing to 76 s.", "Together these used 16 vCPU-minutes."]}}